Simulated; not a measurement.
{"formula": "TaVO4", "space_group": "C2/m", "property": "lattice thermal conductivity", "of": {"temperature_K": 600}, "method": {"name": "the phonons' Boltzmann equation with three-phonon, four-phonon and isotope scattering but none by spins, and wave-like tunnelling between branches, on forces from r²SCAN+U", "program": "The DFT code, phono3py 4.13 and FourPhonon 1.3, with our own scripts for the force constants", "known_error": "In our test of r²SCAN near 300 K on 44 crystals that are bonded in three dimensions, it lay typically 13% above single crystals' measured values and 50% above polycrystals', and one in ten was off by a factor of 2. None of those was a metal or a magnet, or held hydrogen."}, "notes": ["Ta and V are ordered here on sites with like surroundings, over which a real sample may mix them at random. The conductivity is the ordered model's. Scattering by disorder is left out, so the disordered alloy's may be several times lower, above all where it mixes unlike masses.", "The conductivity is a mean over directions, for the perfect lattice as it is at 0 K, whether or not that survives to this temperature.", "The force constants were fitted to the forces in 58 randomly displaced supercells, with Born charges found by perturbation theory with PBEsol+U, on the crystal as relaxed in that, with a U of 2.4 eV on V.", "The strongest bonds set the cubic forces' share, which says little of a loosely held atom.", "The carriers' medians are weighted by the heat that each mode carries, and that of the free path needn't be the product of the other two. These medians follow whichever modes still carry the heat, so more scattering can raise them.", "Branches are counted from the lowest at each wavevector.", "The phonons' mesh has 910 wavevectors, and a listed mode's share of the heat is that of all its equivalent wavevectors together. The modes nearest Γ also stand for the longer waves that the mesh misses, so their shares, and those of the lowest frequencies, depend on the mesh.", "Tunnelling between branches is in the conductivity, and is left out of the shares of the heat and of the medians.", "The grains' walls are taken to scatter every phonon. The values by axis within one grain have the bulk crystal's tunnelling.", "The heat capacity and the diffusivity too are the vibrations' alone.", "Wavevectors q are in the reciprocal axes of the conventional cell.", "The values leave out spin–orbit coupling.", "The remaining notes are on the crystal's structure and ground state.", "In our tests on oxides, the gap in r²SCAN with a U missed measured ones by 0.5 eV on average, and was about as often too wide as too narrow.", "r²SCAN+U can choose the wrong magnetic order, or give one to a crystal that really has none."], "caution": "The crystal's structure or ground state is in some doubt; see the notes after the results.", "structure": {"cell": {"a": 12.602, "b": 3.835, "c": 6.67, "beta": 107.69}, "sites": [["Ta", "4i", 0.1034, 0, 0.224], ["V", "4i", 0.1994, 0, 0.8089], ["O", "4i", 0.0541, 0, 0.8663], ["O", "4i", 0.1397, 0, 0.5094], ["O", "4i", 0.255, 0, 0.1427], ["O", "4i", 0.3657, 0, 0.7973]], "relaxed_in": "r²SCAN+U (U = 1 eV on V)", "starting_structure": "a calculated one from the Alexandria database"}, "values": {"conductivity_W_per_m_K": 6.8, "conductivity_by_axis_W_per_m_K": {"a": 5.9, "b": 9.5, "c": 5.1}, "isotopically_pure_conductivity_W_per_m_K": 6.8, "conductivity_in_100_nm_grains_W_per_m_K": 4.8, "conductivity_by_axis_within_one_100_nm_grain_W_per_m_K": {"a": 3.7, "b": 7.2, "c": 3.6}, "frequency_below_which_heat_is_carried_in_100_nm_grains_cm-1": {"50%": 90, "90%": 329}, "percent_of_heat_by_the_lowest_three_branches_in_100_nm_grains": 64, "lattice_thermal_diffusivity_mm2_per_s": 2.3, "isochoric_heat_capacity_MJ_per_m3_K": 2.97, "heat_carriers": {"median_free_path_nm": 26, "median_speed_km_per_s": 3.0, "median_lifetime_ps": 7.3, "percent_of_heat_capacity_that_carries_half_the_heat": 1.1}, "frequency_below_which_heat_is_carried_cm-1": {"50%": 68, "90%": 274}, "percent_of_heat_by_frequency_cm-1": {"0 to 50": 33, "50 to 100": 38, "100 to 150": 11, "150 to 200": 4, "200 to 250": 2, "250 to 300": 3, "300 to 350": 2, "350 to 400": 1, "400 to 450": 1, "over 450": 4}, "percent_of_heat_by_branch": {"1": 36, "2": 24, "3": 15, "4": 5, "5": 2, "6": 1, "7 to 36": 16}, "modes_that_carry_the_most_heat": [{"branch": 1, "at": "q = (1/5, 0, 0)", "equivalent_wavevectors": 2, "frequency_cm-1": 16, "speed_km_per_s": 2.9, "lifetime_ps": 450, "percent_of_heat": 5.0}, {"branch": 2, "at": "q = (0, 1/13, 0)", "equivalent_wavevectors": 2, "frequency_cm-1": 21, "speed_km_per_s": 3.2, "lifetime_ps": 150, "percent_of_heat": 2.8}, {"branch": 1, "at": "q = (0, 1/13, 0)", "equivalent_wavevectors": 2, "frequency_cm-1": 18, "speed_km_per_s": 2.8, "lifetime_ps": 120, "percent_of_heat": 1.6}, {"branch": 1, "at": "q = (1/5, 1/13, 0)", "equivalent_wavevectors": 4, "frequency_cm-1": 26, "speed_km_per_s": 3.7, "lifetime_ps": 40, "percent_of_heat": 1.6}, {"branch": 1, "at": "q = (0, 1/13, 1/7)", "equivalent_wavevectors": 4, "frequency_cm-1": 28, "speed_km_per_s": 2.9, "lifetime_ps": 60, "percent_of_heat": 1.6}, {"branch": 2, "at": "q = (1/5, 0, 0)", "equivalent_wavevectors": 2, "frequency_cm-1": 18, "speed_km_per_s": 4.3, "lifetime_ps": 59, "percent_of_heat": 1.5}, {"branch": 3, "at": "q = (1/5, 0, 0)", "equivalent_wavevectors": 2, "frequency_cm-1": 36, "speed_km_per_s": 6.3, "lifetime_ps": 24, "percent_of_heat": 1.3}, {"branch": 3, "at": "q = (1/5, 1/13, 0)", "equivalent_wavevectors": 4, "frequency_cm-1": 58, "speed_km_per_s": 6.6, "lifetime_ps": 9.6, "percent_of_heat": 1.2}], "heat_capacity_weighted_anharmonic_linewidth_percent_of_frequency": 3.2, "cubic_forces_at_classical_thermal_displacements_percent_of_harmonic": 21, "four_phonon_percent_of_heat_carrying_phonons_scattering": 8, "tunnelling_percent_of_conductivity": 8}, "ground_state": {"method": "r²SCAN+U", "program": "dft", "energy_above_hull_meV_per_atom": 19, "magnetic_order": "antiferromagnetic", "kind_of_order_is_decided_in_this_method": false}, "notes_on_the_results": {"notes": ["The forces are those of the antiferromagnetic state that was calculated, at 0 K. Its spins or orbitals then have less symmetry than the crystal, so the fit averages the force constants over their domains, and misses the harmonic forces by 1.5%. Heat that the spins carry is left out, and so is their scattering of phonons. That scattering would lower the lattice's part, above all where the spins are disordered. In our test at 300 K, MnF₂, MnO and MnTe, and NiO and Fe₂O₃ with a U, came out at 0.7 to 1.4 times their measured conductivities, but Cr₂O₃ at 3.4 times.", "The conductivity would be 8% higher without four-phonon scattering, and unchanged in the relaxation-time approximation.", "Our own correction for the longest sound waves, which phono3py's mesh samples poorly, gives 10% of the conductivity.", "Tunnelling isn't calculated again for the mean values without four-phonon scattering, with one isotope of each element and in grains, but is held at 0.53 W/(m K).", "By the fitted force constants, the lowest optical mode at Γ is 82 cm⁻¹, moving the atoms mostly along b, with 92% of its kinetic energy on Ta; and the lowest mode of the waves that double the cell, at q = (0, 0, 1/2), is 50 cm⁻¹, moving the atoms mostly along b, with 72% of its kinetic energy on Ta, 16% on O and 12% on V.", "A separate calculation of its harmonic spectrum, by frozen waves, found no imaginary mode at its own wavevectors.", "The remaining notes are on the crystal's structure and ground state.", "The crystal lies 19 meV per atom above another structure of this formula, one from the Materials Project in space group I4_1md."]}, "run_times": {"this_property": ["Drawing of randomly displaced supercells: 2 s on 4 vCPUs (AMD EPYC).", "r²SCAN+U single point, 62 runs (spin-polarised): from 47 s (96 atoms, 4 k-points) to 7.8 min (120 atoms, 9 k-points) on 16 vCPUs, summing to 2.5 h.", "PBEsol+U single point, 3 runs (24 atoms, spin-polarised): from 7 s (36 k-points) to 20 s (144 k-points) on 16 vCPUs (AMD EPYC), summing to 35 s.", "PBEsol+U single point, 2 runs (24 atoms, 18 k-points, spin-polarised, light settings): 9 s each on 4 vCPUs (AMD EPYC).", "PBEsol+U search for the lowest filling of the orbitals, 2 runs (24 atoms, 12 k-points, spin-polarised, light settings): 7 to 63 s each on 4 vCPUs (AMD EPYC).", "PBEsol+U relaxation (24 atoms, 36 k-points, spin-polarised, 6 steps): 16 s on 16 vCPUs (AMD EPYC).", "PBEsol+U single point with band energies, 2 runs (24 atoms, 144 k-points, spin-polarised): 34 s (bands at 37 k-points) and 57 s (bands at 102 k-points) on 16 vCPUs (AMD EPYC).", "PBEsol+U DFPT permittivity and Born charges with their ground state (24 atoms, 48 k-points, 4×4×4 k-mesh for the field's response in a reduced basis, spin-polarised): 4.2 min on 16 vCPUs (AMD EPYC).", "phono3py and FourPhonon, phonon Boltzmann transport with three-phonon scattering and randomly sampled four-phonon processes, after a fit of force constants to given forces (12 atoms, 910 three-phonon q-points): 7.5 min on 16 vCPUs (Intel Xeon).", "Together these used 44 vCPU-hours."]}}